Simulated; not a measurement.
{"formula": "CsPtAtO6", "space_group": "P312", "property": "relaxed structure and formation energy", "method": {"name": "r²SCAN", "program": "our DFT code", "known_error": "On oxides and halides in our tests, it missed measured formation enthalpies by 0.07 eV per atom and volumes by 1% on average."}, "notes": ["A learned potential took the relaxation's first steps, and DFT finished it. No distortion of lower symmetry was looked for, except any that an order of spins or orbitals brings, so the crystal may be unstable against one.", "The values with spin–orbit coupling rest on a further run, with no atom moved. All the others leave it out. In our tests on six compounds, our DFT code and VASP differed by 0.01 eV per atom on average in the coupling's effect on the formation energy.", "The hull is built from a list of measured and predicted phases of these elements, in the same method. Most of those were relaxed by a learned potential and then loosely by DFT, which in a few left the potential's cell as it was.", "Our list of phases has no other structure of this formula, so none was compared.", "Nearly all the compounds of At from which the hull is built are copies of like elements' compounds, so a missing competing phase is likelier than usual.", "Spin–orbit coupling, left out unless a result names it, is strong in At. In our r²SCAN tests it raised four astatides' formation energies by 0.2 eV per At atom, lowered KAtF₄'s by as much, and narrowed the astatides' gaps by up to 0.9 eV.", "Astatine has no stable isotope, so this crystal is radioactive.", "In our tests on compounds of Rh, Ir, Pd, Pt or Au with oxygen or a halogen, the gap in r²SCAN was typically 30 to 50% narrower than HSE06's, which may itself be too wide.", "With spin–orbit coupling a gap in r²SCAN is usually too narrow, so it needn't be nearer the real one than the gap without."], "structure": {"cell": {"a": 5.346, "c": 6.842}, "sites": [["Cs", "1a", 0, 0, 0], ["Pt", "1d", "1/3", "2/3", 0.5], ["At", "1f", "2/3", "1/3", 0.5], ["O", "6l", 0.0095, 0.3726, 0.661]], "relaxed_in": "r²SCAN", "before_relaxation": {"source": "a guess, made by putting other elements into another crystal's structure, with its cell estimated from like compounds, by learned potentials and a fit to DFT's volumes", "space_group": "P312", "cell": {"a": 5.427, "c": 6.844}, "sites": [["Cs", "1a", 0, 0, 0], ["Pt", "1d", "1/3", "2/3", 0.5], ["At", "1f", "2/3", "1/3", 0.5], ["O", "6l", 0.0153, 0.3809, 0.6617]]}}, "values": {"formation_energy_eV_per_atom": -0.678, "energy_above_hull_meV_per_atom": 73, "band_gap_eV": 1.17, "gap_is_direct": false, "least_direct_gap_eV": 1.3, "density_g_per_cm3": 6.22, "volume_Å3_per_atom": 18.82, "magnetic_order": "none", "formation_energy_with_spin_orbit_eV_per_atom": -0.618, "band_gap_with_spin_orbit_eV": 1.02, "least_direct_gap_with_spin_orbit_eV": 1.09, "dimensions_of_bonding": 3, "is_polar": false, "nearest_neighbours_Å": {"Pt–O": 1.99, "At–O": 2.06, "Cs–O": 3.04}, "neighbours": {"Cs": "6 O at 3.04 Å", "Pt": "6 O at 1.99 Å [PtO₆ octahedron, angles 82 to 94°]", "At": "6 O at 2.06 Å", "O": "1 Pt at 1.99 Å, 1 At at 2.06 Å (Pt–O–At 99°) and 1 Cs at 3.04 Å"}, "lowest_mixture_of_other_formulas": [{"formula": "CsAtO3", "space_group": "R3m", "share_of_atoms": 0.556, "formation_energy_eV_per_atom": -0.971, "structure_is_by_analogy": true}, {"formula": "PtO2", "space_group": "Pnnm", "share_of_atoms": 0.333, "formation_energy_eV_per_atom": -0.625, "structure_is_from": "the Materials Project"}, {"formula": "O2", "space_group": "C2/m", "share_of_atoms": 0.111, "formation_energy_eV_per_atom": -0.028, "structure_is_from": "the Materials Project"}], "energy_above_that_mixture_meV_per_atom": 73}, "notes_on_the_results": {"notes": ["Through its 6 O, Pt shares edges with 3 At. Through its 6 O, At shares edges with 3 Pt. That count leaves out Cs.", "The formation energy is relative to bcc Cs, fcc Pt, solid At₂ (a calculated form, as the solid has never been made) and O₂ molecules.", "The relaxed crystal is itself among the listed phases, one built by analogy with a form of CsPtIO₆.", "No moments survive from a start with parallel spins.", "The band gap is indirect, from M to Γ. The least direct gap lies at M.", "Spin–orbit coupling changes the gap by at most a third, and on average narrows the direct gaps by under a third of the least one, so the bands are taken not to be inverted by it."]}, "run_times": {"relaxation_and_ground_state": ["The learned potential PET-MAD, first guess at the structure, which DFT may not use (9 atoms): 12 s on 4 vCPUs (Intel Xeon).", "Our DFT code, r²SCAN single point, 3 runs (9 atoms): from 8 s (48 k-points) to 34 s (81 k-points, spin-polarised) on 4 vCPUs (Intel Xeon), summing to 65 s.", "Our DFT code, r²SCAN relaxation (9 atoms, 150 k-points, 9 steps): 1.9 min on 4 vCPUs (Intel Xeon).", "Our DFT code, r²SCAN single point with band energies, 2 runs (9 atoms, 81 k-points): 18 s (bands at 21 k-points) and 25 s (bands at 51 k-points) on 4 vCPUs (Intel Xeon).", "Our DFT code, r²SCAN+SOC single point with band energies (9 atoms, 48 k-points, bands at 10 k-points): 57 s on 4 vCPUs (Intel Xeon).", "Our DFT code, r²SCAN+SOC single point with band energies (9 atoms, 48 k-points, with a search for the band edges over many further k-points): 66 s on 16 vCPUs (Intel Xeon).", "Together these used 37 vCPU-minutes."]}}